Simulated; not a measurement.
{"formula": "SnSb6Te10", "space_group": "R-3m", "property": "dielectric response", "method": {"name": "r²SCAN perturbation theory for the field, and r²SCAN+rVV10 finite displacements for the vibrations, at 0 K", "program": "dft", "known_error": "In our tests against measurements, in r²SCAN, electronic permittivities were typically 5% off (81 crystals)."}, "notes": ["The remaining notes are on the crystal's structure and ground state.", "The ground state's band edges weren't searched for again with spin–orbit coupling, so its gap with that may be too wide. The ground state's two gaps alone don't show whether spin–orbit coupling has inverted the bands.", "Without spin–orbit coupling, a narrow gap in r²SCAN+rVV10 of a compound of Sb, Te, Hg or Tl can be too wide as well as too narrow.", "With spin–orbit coupling a gap in r²SCAN+rVV10 is usually too narrow, unless the bands are inverted, so it needn't be nearer the real one than the gap without."], "caution": "Some of these results are doubtful; see the notes after them.", "values": {"static_permittivity": null, "electronic_permittivity": null, "ionic_permittivity": null, "refractive_index": null, "principal_refractive_indices": null, "birefringence": null, "reflectance_below_the_gap": null, "electronic_polarisability_Å3_per_formula_unit": null, "static_permittivity_tensor": null, "electronic_permittivity_tensor": null, "born_charges_e": null, "infrared_active_frequencies_cm-1": null, "permittivity_that_each_adds": null, "other_optical_frequencies_cm-1": null, "highest_polar_longitudinal_frequency_cm-1": null}, "structure": {"cell": {"a": 4.307, "c": 103.674}, "sites": [["Sn", "3a", 0, 0, 0], ["Sb", "6c", 0, 0, 0.2351], ["Sb", "6c", 0, 0, 0.2959], ["Sb", "6c", 0, 0, 0.4696], ["Te", "6c", 0, 0, 0.0536], ["Te", "6c", 0, 0, 0.1172], ["Te", "6c", 0, 0, 0.1808], ["Te", "6c", 0, 0, 0.3516], ["Te", "6c", 0, 0, 0.4153]], "relaxed_in": "r²SCAN+rVV10", "starting_structure": "a guess, made by putting other elements into another crystal's structure, and relaxing or resizing it with learned potentials"}, "ground_state": {"method": "r²SCAN+rVV10", "program": "dft", "energy_above_hull_meV_per_atom": 0, "magnetic_order": "none"}, "notes_on_the_results": {"notes": ["The numbers that follow are only as calculated, and are too unsure to count as results. In r²SCAN+rVV10 the least direct gap is only 0.28 eV, under our limit of 0.3 eV, below which the response to a field may not be converged.", "Electronic permittivity ε∞, with the ions held: 46.61 in the plane of a and b and 28.24 along c, with a mean of 40.49. Well below the gap and above the vibrations, the mean gives a refractive index of 6.363, and the birefringence is 1.513, with the lower index for a field along c. The least direct gap is only 0.28 eV in r²SCAN+rVV10, whose gaps are usually too narrow, so the electronic permittivity and the figures that grow with it may be too large. In our tests r²SCAN's ε∞ was 7% above measurement in GaAs, but 29% in Cu₂O, whose band edge has d states.", "Born charges in e, as means over directions, with their range over an element's sites: Sn +6.06, Sb +7.27 to +7.81, Te −6.20 to −4.10.", "Static permittivity, with the ions free and the cell held: 277 in the plane of a and b and 36.7 along c, with a mean of 197. Of the 156 that the ions add to the mean permittivity, 146 comes from the vibration at 55 cm⁻¹ (kinetic energy 54% Sb and 42% Te). The lowest vibration that adds 0.1 or more is at 13 cm⁻¹ (48% Te, 41% Sb and 11% Sn), and adds 0.58. The polar vibrations' mean frequency, weighted by what each adds and taken over inverse squares, is 54 cm⁻¹.", "Optical vibrations at Γ, without the longitudinal shift, run from 13 to 171 cm⁻¹, and number 48. The lowest optical vibration's kinetic energy is 48% Te, 41% Sb and 11% Sn, and the highest one's 64% Sb and 36% Te. With the field that a long polar wave brings, the highest frequency in any direction is 171 cm⁻¹.", "The lowest frequency is too near zero to tell whether the crystal would distort, since for such a vibration a real one under 20 cm⁻¹ can't be told from an imaginary one.", "Spin–orbit coupling more than halves the gap in r²SCAN+rVV10, so these values, which leave it out, may be far off."]}, "run_times": {"this_property": ["r²SCAN+rVV10 finite-difference Γ-point phonons with their ground state (17 atoms, 100 k-points): 5.0 min on 16 vCPUs (Intel Xeon).", "r²SCAN DFPT permittivity and Born charges with their ground state (17 atoms, 100 k-points, 675-point k-mesh for the density and further k-points of its own for the field's response): 11 min on 16 vCPUs (Intel Xeon).", "Together these used 4.3 vCPU-hours."]}}